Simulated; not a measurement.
{"formula": "NiTa2O6", "space_group": "P4_2/mnm", "property": "sound speeds, the Debye temperature, and rough estimates of the thermal conductivity", "method": {"name": "Christoffel's equation for sound, starting from the crystal as relaxed in revPBE+D3", "program": "dft", "run_in": "revPBE+D3", "by_quantity": ["Debye temperature, longitudinal speed of sound, transverse speed of sound: revPBE+D3, from the elastic constants"], "in_general": "The elastic constants, from strained cells in the ground state's own method, give the speeds and the Debye temperature. Cahill's model gives the conductivity of a glass, and Slack's formula a rough one for the crystal, with no scattering calculated and the anharmonicity guessed from Poisson's ratio. In our test on 51 measured crystals, with r²SCAN's elastic constants, Slack's was typically off by a factor of 2.6, either way. The ground state's own program gives the stresses. Our own scripts fit the elastic constants to them, and apply the published formulas."}, "caution": "Some of these results are doubtful; see the notes after them.", "structure": {"cell": {"a": 4.756, "c": 9.093}, "sites": [["Ni", "2a", 0, 0, 0], ["Ta", "4e", 0, 0, 0.331], ["O", "4f", 0.3087, 0.3087, 0], ["O", "8j", 0.2968, 0.2968, 0.3265]], "relaxed_in": "revPBE+D3", "starting_structure": "a measured one from the Crystallography Open Database"}, "values": {"longitudinal_sound_speed_of_a_polycrystal_in_km/s": 6.08, "shear_sound_speed_of_a_polycrystal_in_km/s": 3.17, "Debye_mean_of_the_sound_speeds_in_km/s": 3.46, "highest_sound_speed_in_any_direction_in_km/s": 6.81, "lowest_sound_speed_in_any_direction_in_km/s": 2.07, "acoustic_impedance_of_a_polycrystal_in_MRayl": 50.7, "Debye_temperature_from_the_elastic_constants_in_K": 457, "least_lattice_thermal_conductivity_at_300_K_by_Cahill's_model_in_W/(m_K)": 1.15, "lattice_thermal_conductivity_at_300_K_by_Slack's_formula_in_W/(m_K)": 5.3}, "notes_on_the_results": {"notes": ["Sound, from the elastic constants by the DFT code's revPBE+D3: in a polycrystal 6.08 km/s lengthwise and 3.17 in shear, from a bulk modulus of 197 GPa, a shear modulus of 83.6 GPa and a density of 8.34 g/cm³. Its acoustic impedance is 50.7 MRayl.", "The three waves' speeds in km/s are 5.38, 4.66 and 3.14 along a; 6.66, 3.14 and 3.14 along c. Over all directions they range from 2.07 to 6.81.", "Debye temperature: 457 K, from a mean speed of 3.46 km/s, which is over the single crystal's directions and weights the slowest waves most.", "Cahill's model gives 1.15 W/(m K) at 300 K for the conductivity that its lattice would have as a glass, which is roughly the least that it could have.", "Slack's formula gives 5.3 W/(m K) at 300 K, for 18 atoms in the primitive cell and a Grüneisen parameter of 1.86, which is only guessed from Poisson's ratio, 0.31. No scattering of phonons was calculated."], "on_the_method": {"caveats": ["D3's coefficients change steeply with this crystal's size, which may have given it a false cell, energy, modulus or magnetic order."]}}, "run_times": {"this_calculation": ["revPBE+D3 relaxation in a fixed cell for the elastic constants, 7 runs (36 atoms, 54 k-points, spin-polarised): from 39 s (4 steps) to 5.5 min (12 steps) on 16 vCPUs, summing to 20 min."]}}